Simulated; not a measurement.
{"formula": "Au5Zn3In", "space_group": "P6_3/mcm", "property": "plasma frequency and Fermi velocity", "method": {"name": "r²SCAN", "program": "The DFT code and BoltzTraP2 26.3.1", "known_error": "In our tests on 28 metals, its plasma frequencies missed the measured ones by 13% in the median and were mostly too high, most of all in the magnets Fe and FeSn, at 1.7 and 2.6 times the measured."}, "notes": ["BoltzTraP2 interpolated the bands from 6864 irreducible k-points. The sums over the Fermi surface are at 300 K, without spin–orbit coupling. The plasma frequency is Drude's, unscreened. All electrons are taken to have one mean free path λ, which isn't calculated. Correlations that make electrons heavier are left out."], "structure": {"cell": {"a": 7.844, "c": 5.731}, "sites": [["Au", "4d", "1/3", "2/3", 0], ["Au", "6g", 0.3154, 0, 0.25], ["Zn", "6g", 0.642, 0, 0.25], ["In", "2b", 0, 0, 0]], "relaxed_in": "r²SCAN", "starting_structure": "a calculated one from the Alexandria database"}, "values": {"plasma_frequency_eV": 6.55, "rms_fermi_velocity_1e5_m_per_s": 11.3, "resistivity_times_mean_free_path_1e-16_ohm_m2": 13.7, "lowest_plasma_frequency_eV": 6.49, "highest_plasma_frequency_eV": 6.58, "resistivity_times_mean_free_path_along_best_axis_1e-16_ohm_m2": 13.1, "resistivity_times_mean_free_path_along_worst_axis_1e-16_ohm_m2": 14.0}, "ground_state": {"method": "r²SCAN", "program": "dft", "energy_above_hull_meV_per_atom": 85, "magnetic_order": "none"}, "notes_on_the_results": {"notes": ["The plasma frequency is 6.58 eV in the ab plane and 6.49 along c, with a root mean square of 6.55. On their own k-mesh, these sums have 0.22 states per eV and atom at the Fermi level.", "The resistivity times λ is 14.0 × 10⁻¹⁶ Ω m² in the ab plane and 13.1 along c, with a harmonic mean of 13.7."]}, "run_times": {"this_property": ["r²SCAN single point with band energies, 26 runs (18 atoms, 175 k-points): from 11 s (bands at 35 k-points) to 1.7 min (bands at 686 k-points) on 16 vCPUs, summing to 25 min.", "BoltzTraP2, band interpolation and Boltzmann transport, 6 runs (18 atoms, 6 bands): from 7 s (35 irreducible k-points) to 76 s (2,484 irreducible k-points) on 4 vCPUs (AMD EPYC), summing to 2.7 min.", "BoltzTraP2, band interpolation and Boltzmann transport (18 atoms, 6 bands, 6,864 irreducible k-points): 4.7 min on 32 vCPUs (AMD EPYC).", "Together these used 9.4 vCPU-hours."]}}